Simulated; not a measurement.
{"formula": "Mg3CuAg4", "space_group": "I4/mmm", "property": "relaxed structure and formation energy", "method": {"name": "r²SCAN", "program": "dft", "known_error": "On alloys and other crystals with few anions or none in our tests, it missed measured formation enthalpies by 0.05 eV per atom and volumes by 1.5% on average. Its competing phases and elements may have used any of our builds. Put on one zero, their energies agreed within 0.13 meV per atom in nine of ten, but about one magnetic run in fifty ended in another state."}, "notes": ["A learned potential took the relaxation's first steps, and DFT finished it. No distortion of lower symmetry was looked for, except any that an order of spins or orbitals brings, so the crystal may be unstable against one.", "The hull is built from a list of measured and predicted phases of these elements, in the same method. Most of those were relaxed by a learned potential and then loosely by DFT, which in a few left the potential's cell as it was.", "In our tests the cohesive energies of 22 transition metals missed by 0.4 eV per atom on average, and a compound carries its elements' errors in proportion.", "The states at the Fermi level are averaged over about 0.1 eV.", "A label such as Mg1 counts that element's sites, in the structure's order.", "The formation energy is relative to hcp Mg, fcc Cu and fcc Ag.", "Our list of phases has no other structure of this formula, so none was compared."], "structure": {"cell": {"a": 4.593, "c": 12.858}, "sites": [["Mg", "2a", 0, 0, 0], ["Mg", "4e", 0, 0, 0.2557], ["Cu", "2b", 0, 0, 0.5], ["Ag", "8g", 0, 0.5, 0.1192]], "relaxed_in": "r²SCAN", "before_relaxation": {"source": "a calculated one from the Alexandria database", "space_group": "I4/mmm", "cell": {"a": 4.553, "c": 13.518}, "sites": [["Mg", "2a", 0, 0, 0], ["Mg", "4e", 0, 0, 0.2542], ["Cu", "2b", 0, 0, 0.5], ["Ag", "8g", 0, 0.5, 0.1199]]}}, "values": {"formation_energy_eV_per_atom": -0.117, "energy_above_hull_meV_per_atom": 48, "cohesive_energy_eV_per_atom": 2.68, "band_gap_eV": 0.0, "states_at_fermi_level_per_eV_per_atom": 0.28, "unenhanced_sommerfeld_coefficient_mJ_per_K2_per_mol_of_atoms": 0.65, "density_g_per_cm3": 6.95, "volume_Å3_per_atom": 16.95, "magnetic_order": "none", "dimensions_of_bonding": 3, "is_polar": false, "nearest_neighbours_Å": {"Cu–Ag": 2.76, "Mg–Ag": 2.76}, "neighbours": {"Mg1": "8 Ag at 2.76 Å, 4 Cu at 3.25 Å and 2 Mg at 3.29 Å", "Mg2": "8 Ag (4 at 2.80 and 4 at 2.89 Å), 1 Cu at 3.14 Å and 5 Mg (4 at 3.25 and 1 at 3.29 Å)", "Cu": "8 Ag at 2.76 Å and 6 Mg (2 at 3.14 and 4 at 3.25 Å)", "Ag": "6 Mg (2 at 2.76, 2 at 2.80 and 2 at 2.89 Å), 2 Cu at 2.76 Å and 5 Ag (1 at 3.06 and 4 at 3.25 Å)"}, "lowest_mixture_of_other_formulas": [{"formula": "MgAg", "space_group": "Pm-3m", "share_of_atoms": 0.438, "formation_energy_eV_per_atom": -0.211, "structure_is_from": "the Materials Project"}, {"formula": "MgAg3", "space_group": "Cmcm", "share_of_atoms": 0.375, "formation_energy_eV_per_atom": -0.13, "structure_is_by_analogy": true}, {"formula": "MgCu2", "space_group": "Fd-3m", "share_of_atoms": 0.188, "formation_energy_eV_per_atom": -0.126, "structure_is_from": "the Materials Project"}], "energy_above_that_mixture_meV_per_atom": 48}, "notes_on_the_results": {"notes": ["No lower state came from starting with parallel spins."]}, "run_times": {"relaxation_and_ground_state": ["The learned potential PET-MAD, first guess at the structure, which DFT may not use (8 atoms): 10 s on 4 vCPUs (AMD EPYC).", "r²SCAN single point, 5 runs (8 atoms): from 6 s (243 k-points, light settings) to 13 s (800 k-points) on 4 vCPUs (AMD EPYC), summing to 43 s.", "r²SCAN relaxation (8 atoms, 256 k-points, 5 steps): 13 s on 4 vCPUs (AMD EPYC).", "r²SCAN relaxation (8 atoms, 800 k-points, 6 steps): 12 s on 16 vCPUs (AMD EPYC).", "r²SCAN single point with band energies (8 atoms, 400 k-points, bands at 153 k-points): 21 s on 4 vCPUs (AMD EPYC).", "Together these used 9.0 vCPU-minutes."]}}